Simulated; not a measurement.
{"formula": "HgZnS2", "space_group": "Pmn2_1", "property": "Raman spectrum", "method": {"name": "harmonic modes at Γ, from force constants, Born charges and Raman tensors by perturbation theory in r²SCAN, with Placzek's formula for a powder's areas at 532 nm and 300 K, off resonance", "program": "The DFT code, with our own scripts for the modes, their symmetries and their areas", "known_error": "In our tests on 40 insulators, half of 110 measured Raman lines were met within 1.4%, and nine in ten within 7%; the line of largest area was the one that is measured strongest in 8 of 10 crystals (whose spectra we took from memory), and no efficiency was set against a measured one."}, "notes": ["Strongest means of largest area. Widths aren't calculated, and a narrow line may stand taller.", "Only a few kinds of bond are examined in naming a mode's motion, so it may also stretch others.", "Stability away from Γ wasn't calculated.", "The values leave out spin–orbit coupling."], "caution": "Some of these results are doubtful; see the notes after them.", "values": {"lines_allowed_by_symmetry": 21, "strongest_line_cm-1": 260, "strongest_line_percent_of_area": 21, "strongest_line_efficiency_1e-9_per_cm_per_sr": 560, "total_efficiency_1e-9_per_cm_per_sr": 2700, "lines": [{"frequency_cm-1": 23, "symmetry": "A2", "area_percent_of_strongest": null, "kinetic_energy_and_motion": "Hg 94%"}, {"frequency_cm-1": 34, "symmetry": "A1", "area_percent_of_strongest": null, "kinetic_energy_and_motion": "Hg 84%"}, {"frequency_cm-1": 43, "symmetry": "B1", "area_percent_of_strongest": null, "kinetic_energy_and_motion": "Zn 48%, Hg 32%, S 20%"}, {"frequency_cm-1": 57, "symmetry": "B2", "area_percent_of_strongest": 32, "kinetic_energy_and_motion": "Hg 77%, Zn 16%"}, {"frequency_cm-1": 76, "symmetry": "A1", "area_percent_of_strongest": 66, "kinetic_energy_and_motion": "Zn 55%, Hg 30%, S 16%"}, {"frequency_cm-1": 79, "symmetry": "A2", "area_percent_of_strongest": 2, "kinetic_energy_and_motion": "Zn 81%, S 18%"}, {"frequency_cm-1": 112, "symmetry": "B2", "area_percent_of_strongest": 23, "kinetic_energy_and_motion": "Hg 48%, Zn 35%, S 16%"}, {"frequency_cm-1": 140, "symmetry": "A1", "area_percent_of_strongest": 29, "kinetic_energy_and_motion": "Zn 72%, Hg 16%"}, {"frequency_cm-1": 175, "symmetry": "B2", "area_percent_of_strongest": "<1", "kinetic_energy_and_motion": "Zn 85%"}, {"frequency_cm-1": 192, "symmetry": "B1", "area_percent_of_strongest": 68, "kinetic_energy_and_motion": "S 86%"}, {"frequency_cm-1": 221, "symmetry": "A1", "area_percent_of_strongest": 18, "kinetic_energy_and_motion": "S 76%, Zn 20%"}, {"frequency_cm-1": 227, "symmetry": "A2", "area_percent_of_strongest": 1, "kinetic_energy_and_motion": "S 91%"}, {"frequency_cm-1": 230, "symmetry": "B2", "area_percent_of_strongest": 10, "kinetic_energy_and_motion": "S 73%, Zn 24%"}, {"frequency_cm-1": 260, "symmetry": "A1", "area_percent_of_strongest": 100, "kinetic_energy_and_motion": "S 96%"}, {"frequency_cm-1": 261, "symmetry": "B1", "area_percent_of_strongest": 14, "kinetic_energy_and_motion": "S 74%, Zn 26%; stretches Zn–S"}, {"frequency_cm-1": 277, "symmetry": "B2", "area_percent_of_strongest": 4, "kinetic_energy_and_motion": "S 90%"}, {"frequency_cm-1": 282, "symmetry": "A2", "area_percent_of_strongest": "<1", "kinetic_energy_and_motion": "S 84%, Zn 15%; stretches Zn–S"}, {"frequency_cm-1": 300, "symmetry": "B2", "area_percent_of_strongest": 12, "kinetic_energy_and_motion": "S 94%; stretches Zn–S"}, {"frequency_cm-1": 300, "symmetry": "A1", "area_percent_of_strongest": 18, "kinetic_energy_and_motion": "S 87%; stretches Zn–S"}, {"frequency_cm-1": 316, "symmetry": "B2", "area_percent_of_strongest": 12, "kinetic_energy_and_motion": "S 94%; stretches Zn–S"}, {"frequency_cm-1": 319, "symmetry": "A1", "area_percent_of_strongest": 68, "kinetic_energy_and_motion": "S 88%; stretches Zn–S"}], "optical_modes_by_where_symmetry_allows_them": {"Raman": "4A2", "Raman and infrared": "7A1 + 3B1 + 7B2"}, "mean_electronic_permittivity": 7.09}, "structure": {"cell": {"a": 3.959, "b": 8.032, "c": 5.66}, "sites": [["Hg", "2a", 0, 0.1402, 0], ["Zn", "2a", 0, 0.6165, 0.0062], ["S", "2a", 0, 0.3956, 0.7342], ["S", "2a", 0, 0.8606, 0.7869]], "relaxed_in": "r²SCAN", "starting_structure": "a calculated one from the Alexandria database"}, "ground_state": {"method": "r²SCAN", "program": "dft", "energy_above_hull_meV_per_atom": 31, "magnetic_order": "none"}, "notes_on_the_results": {"notes": ["Its lines under 50 cm⁻¹ aren't counted among the strongest, in the shares or in the efficiencies. They lie close to the laser's own line, and their areas go nearly as the inverse square of an unsure frequency. As calculated, and in percent of the strongest line above 50 cm⁻¹, those areas are 1 at 23, 148 at 34 and 329 at 43 cm⁻¹.", "The line at 319 cm⁻¹ is 68% as strong as the strongest, so the calculation's error could make them change places.", "In the vibration at 260 cm⁻¹, with the largest move of an atom taken as 0.1 Å, the first-order changes of length include 0.00 to +0.03 Å for Zn–S (2.32 to 2.36 Å long, and changing most at 2.36) and −0.11 to +0.05 Å for Hg–S (2.54 to 2.56 Å long).", "For the three strongest lines above 50 cm⁻¹, the sites with at least 15% of the kinetic energy are: S1 (75%) and S2 (21%) in the A1 line at 260 cm⁻¹; S2 (78%) in the A1 line at 319 cm⁻¹; S2 (85%) in the B1 line at 192 cm⁻¹. An element's sites are numbered in the structure's order.", "With a least direct gap of only 0.87 eV in r²SCAN, the Raman strengths are rough, and in our test a gap of 1.2 eV gave ZnO the wrong strongest line. They grow fast as a gap narrows, so any error in the gap shows in them, and a laser of 2.33 eV that is near the real gap, or above it, gives other strengths, by resonance.", "Polar modes are given at their transverse frequencies, with only the Raman area that is scattered within about 15 cm⁻¹ of those. Their longitudinal and oblique waves scatter at other frequencies, up to 326 cm⁻¹, and are left out of the lines, the total and the shares.", "The remaining notes are on the crystal's structure and ground state.", "Without spin–orbit coupling, a narrow gap in r²SCAN of a compound of Sb, Te, Hg or Tl can be too wide as well as too narrow."]}, "run_times": {"this_property": ["r²SCAN DFPT Γ-point phonons, permittivity and Born charges with their ground state (8 atoms, 120 k-points, 350-point k-mesh for the density and further k-points of its own for the field's response): 67 s on 16 vCPUs (AMD EPYC).", "r²SCAN DFPT Raman tensors and χ⁽²⁾ with their ground state (8 atoms, 72 k-points, 440-point k-mesh for the density and further k-points of its own for the field's response): 3.6 min on 16 vCPUs (AMD EPYC).", "Together these used 75 vCPU-minutes."]}}